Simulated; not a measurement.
{"formula": "AgS2IO8", "space_group": "C2/m", "property": "relaxed structure and formation energy", "method": {"name": "r²SCAN+rVV10", "program": "dft", "known_error": "On layered crystals in our tests, it missed measured formation enthalpies by 0.08 eV per atom and volumes by 1.9% on average. Its competing phases and elements may have used any of our builds. Put on one zero, their energies agreed within 0.13 meV per atom in nine of ten, but about one magnetic run in fifty ended in another state."}, "notes": ["A learned potential took the relaxation's first steps, and DFT finished it. No distortion of lower symmetry was looked for, except any that an order of spins or orbitals brings, so the crystal may be unstable against one.", "The values with spin–orbit coupling rest on a further run, with no atom moved. All the others leave it out.", "The hull is built from a list of measured and predicted phases of these elements, in the same method. Most of those were relaxed by a learned potential and then loosely by DFT, which in a few left the potential's cell as it was.", "In our tests the cohesive energies of 22 transition metals missed by 0.4 eV per atom on average, and a compound carries its elements' errors in proportion.", "A label such as O1 counts that element's sites, in the structure's order.", "r²SCAN+rVV10 puts Cu's and Ag's filled d levels too high, so such a compound's gap is typically 0.8 to 1.5 eV too narrow, and can close.", "With spin–orbit coupling a gap in r²SCAN+rVV10 is usually too narrow, so it needn't be nearer the real one than the gap without."], "caution": "Some of these results are doubtful; see the notes after them.", "structure": {"cell": {"a": 9.578, "b": 5.223, "c": 7.788, "beta": 121.98}, "sites": [["Ag", "2a", 0, 0, 0], ["S", "4i", 0.3963, 0, 0.2027], ["I", "2c", 0, 0, 0.5], ["O", "4i", 0.2772, 0, 0.2635], ["O", "4i", 0.3356, 0, 0.9897], ["O", "8j", 0.0136, 0.2695, 0.2998]], "relaxed_in": "r²SCAN+rVV10", "before_relaxation": {"source": "a guess, made by putting other elements into another crystal's structure, and relaxing or resizing it with learned potentials", "space_group": "C2", "cell": {"a": 9.823, "b": 5.194, "c": 8.398, "beta": 124.78}, "sites": [["Ag", "2a", 0, 0, 0], ["S", "4c", 0.1905, 0.9738, 0.7841], ["I", "2b", 0, 0.4759, 0.5], ["O", "4c", 0.0298, 0.9725, 0.7552], ["O", "4c", 0.1644, 0.4665, 0.0196], ["O", "4c", 0.1991, 0.7442, 0.6732], ["O", "4c", 0.203, 0.2068, 0.6813]]}}, "values": {"formation_energy_eV_per_atom": -0.986, "energy_above_hull_meV_per_atom": 0, "cohesive_energy_eV_per_atom": 3.78, "band_gap_eV": 1.87, "gap_is_direct": false, "least_direct_gap_eV": 2.01, "density_g_per_cm3": 4.29, "volume_Å3_per_atom": 13.77, "magnetic_order": "none", "formation_energy_with_spin_orbit_eV_per_atom": -0.987, "band_gap_with_spin_orbit_eV": 1.76, "least_direct_gap_with_spin_orbit_eV": 1.9, "dimensions_of_bonding": 3, "is_polar": false, "nearest_neighbours_Å": {"S–O": 1.44, "I–O": 2.16, "Ag–O": 2.34}, "neighbours": {"Ag": "6 O (2 at 2.34 and 4 at 2.67 Å, the nearest two 180° apart) [4 more O at 3.03 Å]", "S": "4 O (1 at 1.44, 1 at 1.45 and 2 at 1.54 Å)", "I": "4 O at 2.16 Å [IO₄ square, angles 82 to 98°]", "O1": "1 S at 1.45 Å and 1 Ag at 2.34 Å (S–O–Ag 116°)", "O2": "1 S at 1.44 Å", "O3": "1 S at 1.54 Å, 1 I at 2.16 Å (S–O–I 124°) and 1 Ag at 2.67 Å"}, "lowest_mixture_of_other_formulas": [{"formula": "Ag2S2O7", "space_group": "P-1", "share_of_atoms": 0.458, "formation_energy_eV_per_atom": -1.12, "structure_is_from": "the Materials Project"}, {"formula": "S4I2O15", "space_group": "P1", "share_of_atoms": 0.292, "formation_energy_eV_per_atom": -1.007, "structure_is_from": "the Materials Project"}, {"formula": "SI2O6", "space_group": "C2/c", "share_of_atoms": 0.25, "formation_energy_eV_per_atom": -0.719, "structure_is_from": "the Materials Project"}], "energy_above_that_mixture_meV_per_atom": 0}, "notes_on_the_results": {"notes": ["The crystal's relaxation began in space group C2 with 12 atoms in the primitive cell, and ended within 0.03 Å of the higher symmetry of space group C2/m.", "Through its 6 O, Ag shares edges with 2 I, and corners with 6 S. Through its 4 O, S shares corners with 3 Ag and 2 I. Through its 4 O, I shares edges with 2 Ag, and corners with 4 S.", "The crystal's strongest bonds, judged by their lengths, formed layers before its relaxation, and now form a three-dimensional network. A bond that joins them, Ag–O, has shortened from 3.01 to 2.67 Å.", "The formation energy is relative to fcc Ag, orthorhombic S₈, solid I₂ and O₂ molecules.", "Another structure of this formula, one built by analogy with a form of TlS₂IO₈, in space group C2, is level with the crystal, and has nearly the same volume.", "No moments survive from a start with parallel spins.", "The band gap is indirect, from Γ to the zone-boundary point k = (1, 0, 0). The least direct gap lies at the zone-boundary point k = (0, 0, 0.5). Here k is in the reciprocal axes of the conventional cell."]}, "run_times": {"relaxation_and_ground_state": ["The learned potential PET-MAD, first guess at the structure, which DFT may not use (12 atoms): 13 s on 4 vCPUs (AMD EPYC).", "r²SCAN+rVV10 single point, 2 runs (12 atoms): 11 s (45 k-points) and 32 s (60 k-points, spin-polarised) on 4 vCPUs (Intel Xeon).", "r²SCAN+rVV10 relaxation, 3 runs (12 atoms): from 7 s (60 k-points, 2 steps) to 11 s (60 k-points, 14 steps) on 16 vCPUs, summing to 25 s.", "r²SCAN+rVV10 single point with band energies (12 atoms, 60 k-points, bands at 113 k-points): 17 s on 16 vCPUs (Intel Xeon).", "r²SCAN+rVV10 single point with band energies, 2 runs (12 atoms, 60 k-points): 23 s (bands at 11 k-points) and 25 s (bands at 37 k-points) on 4 vCPUs (Intel Xeon).", "r²SCAN+rVV10+SOC single point with band energies, 2 runs (12 atoms, 45 k-points): 14 s (bands at 11 k-points) and 20 s (with a search for the band edges over many further k-points) on 16 vCPUs (Intel Xeon).", "Together these used 27 vCPU-minutes."]}}